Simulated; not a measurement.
{"formula": "CaZn2Si2O7·H2O", "space_group": "Aea2", "property": "lattice thermal conductivity", "of": {"temperature_K": 300}, "method": {"name": "the phonons' Boltzmann equation with three-phonon, four-phonon and isotope scattering, and wave-like tunnelling between branches, on forces from r²SCAN", "program": "The DFT code, and phono3py 4.13, with our own scripts for the force constants, the four-phonon rates and the isotopes' scattering", "known_error": "In our test of r²SCAN near 300 K on 44 crystals that are bonded in three dimensions, it lay typically 13% above single crystals' measured values and 50% above polycrystals', and one in ten was off by a factor of 2. None of those was a metal or a magnet, or held hydrogen. Our first tests had four-phonon rates from the quartic constants alone. With this record's method, on r²SCAN's or r²SCAN+rVV10's forces from the DFT code, 68 crystals' conductivities near 300 K lay a median of 12% above their measured values, and missed them by a factor of 1.3 on average. Most of those have no molecular ion."}, "notes": ["The conductivity is a mean over directions, for the perfect lattice as it is at 0 K, whether or not that survives to this temperature.", "The force constants were fitted to the forces in 70 randomly displaced supercells, with Born charges found by perturbation theory with r²SCAN.", "The strongest bonds set the cubic forces' share, which says little of a loosely held atom.", "The carriers' medians are weighted by the heat that each mode carries, and that of the free path needn't be the product of the other two. These medians follow whichever modes still carry the heat, so more scattering can raise them.", "Branches are counted from the lowest at each wavevector.", "The phonons' mesh has 210 wavevectors, and a listed mode's share of the heat is that of all its equivalent wavevectors together. The modes nearest Γ also stand for the longer waves that the mesh misses, so their shares, and those of the lowest frequencies, depend on the mesh.", "Tunnelling between branches is in the conductivity, and is left out of the shares of the heat and of the medians.", "Hydrogen's zero-point motion is large, and its effect on the force constants is left out. In our test, r²SCAN gave LiH 1.5 times its measured conductivity, and NaH 3 times a pressed pellet's.", "An element's sites are numbered in the order in which the structure lists them.", "Wavevectors q are in the reciprocal axes of the conventional cell.", "The remaining notes are on the crystal's structure and ground state.", "The gap in r²SCAN is typically 20 to 30% too narrow, by our tests."], "values": {"conductivity_W_per_m_K": 4.0, "conductivity_by_axis_W_per_m_K": {"a": 3.1, "b": 4.4, "c": 4.6}, "isotopically_pure_conductivity_W_per_m_K": 4.1, "conductivity_in_100_nm_grains_W_per_m_K": 2.8, "conductivity_by_axis_within_one_100_nm_grain_W_per_m_K": {"a": 2.2, "b": 3.1, "c": 3.1}, "frequency_below_which_heat_is_carried_in_100_nm_grains_cm-1": {"50%": 72, "90%": 153}, "percent_of_heat_by_the_lowest_three_branches_in_100_nm_grains": 58, "lattice_thermal_diffusivity_mm2_per_s": 1.7, "isochoric_heat_capacity_MJ_per_m3_K": 2.4, "heat_carriers": {"median_free_path_nm": null, "median_speed_km_per_s": 3.1, "median_lifetime_ps": null, "percent_of_heat_capacity_that_carries_half_the_heat": null}, "frequency_below_which_heat_is_carried_cm-1": {"50%": 58, "90%": 122}, "percent_of_heat_by_frequency_cm-1": {"0 to 40": 28, "40 to 60": 25, "60 to 80": 21, "80 to 100": 10, "100 to 120": 5, "120 to 140": 3, "140 to 160": 2, "160 to 180": 1, "over 180": 5}, "percent_of_heat_by_branch": {"1": 24, "2": 32, "3": 12, "4": 8, "5": 8, "6": 2, "7 to 90": 14}, "modes_that_carry_the_most_heat": [{"branch": 2, "at": "q = (1/3, 1/7, 1/5)", "equivalent_wavevectors": 8, "frequency_cm-1": 49, "speed_km_per_s": 3.1, "lifetime_ps": null, "percent_of_heat": null}, {"branch": 2, "at": "q = (0, 0, 1/5)", "equivalent_wavevectors": 2, "frequency_cm-1": 28, "speed_km_per_s": 3.5, "lifetime_ps": null, "percent_of_heat": null}, {"branch": 3, "at": "q = (0, 0, 1/5)", "equivalent_wavevectors": 2, "frequency_cm-1": 53, "speed_km_per_s": 6.5, "lifetime_ps": null, "percent_of_heat": null}, {"branch": 2, "at": "q = (1/3, 1/7, 0)", "equivalent_wavevectors": 4, "frequency_cm-1": 40, "speed_km_per_s": 3.3, "lifetime_ps": null, "percent_of_heat": null}, {"branch": 2, "at": "q = (0, 1/7, 0)", "equivalent_wavevectors": 2, "frequency_cm-1": 27, "speed_km_per_s": 3.5, "lifetime_ps": null, "percent_of_heat": null}, {"branch": 3, "at": "q = (0, 1/7, 0)", "equivalent_wavevectors": 2, "frequency_cm-1": 48, "speed_km_per_s": 6.1, "lifetime_ps": null, "percent_of_heat": null}, {"branch": 1, "at": "q = (0, 0, 1/5)", "equivalent_wavevectors": 2, "frequency_cm-1": 27, "speed_km_per_s": 3.4, "lifetime_ps": null, "percent_of_heat": null}, {"branch": 1, "at": "q = (1/3, 0, 1/5)", "equivalent_wavevectors": 4, "frequency_cm-1": 40, "speed_km_per_s": 3.2, "lifetime_ps": null, "percent_of_heat": null}], "heat_capacity_weighted_anharmonic_linewidth_percent_of_frequency": 2.6, "cubic_forces_at_classical_thermal_displacements_percent_of_harmonic": 16, "four_phonon_percent_of_heat_carrying_phonons_scattering": 5, "tunnelling_percent_of_conductivity": 8}, "structure": {"cell": {"a": 12.492, "b": 6.292, "c": 8.537}, "sites": [["Ca", "4a", 0, 0, 0], ["Zn", "8b", 0.2472, 0.2421, 0.3824], ["H", "8b", 0.0469, 0.421, 0.8392], ["Si", "8b", 0.1183, 0.0038, 0.6227], ["O", "4a", 0, 0, 0.2684], ["O", "4a", 0, 0, 0.7133], ["O", "8b", 0.122, 0.3014, 0.0042], ["O", "8b", 0.128, 0.2243, 0.5272], ["O", "8b", 0.2069, 0.4936, 0.2628]], "relaxed_in": "r²SCAN", "starting_structure": "a measured one from the Crystallography Open Database"}, "ground_state": {"method": "r²SCAN", "program": "dft", "energy_above_hull_meV_per_atom": 2, "magnetic_order": "none"}, "notes_on_the_results": {"notes": ["The isotopes' scattering is by Tamura's formula, with each atom's density of modes from our own sum over 11,111 wavevectors, in place of phono3py's widths.", "The four-phonon rates are our own sum of the golden rule. Beside the quartic constants, their amplitude has the cubic ones in second order, which cancel much of the quartic term where stiff bonds swing.", "Resonances, which the three-phonon rates already count, are subtracted from the four-phonon ones, and a rate that then falls below zero is set to zero.", "The conductivity along a may not be converged, since the mesh of phonons has no more wavevectors along a than the coarser one that checks it.", "In a piezoelectric crystal single modes' lifetimes are sensitive to the dynamical quadrupoles, which are left out. So the listed modes have no lifetimes or shares of the heat, and only the speed is given for the carriers.", "The conductivity would be 5% higher without four-phonon scattering, and unchanged in the relaxation-time approximation.", "Our own correction for the longest sound waves, which phono3py's mesh samples poorly, gives 17% of the conductivity.", "The grains' walls are taken to scatter every phonon. The conductivity in grains includes 0.32 W/(m K) of tunnelling, which was calculated again with the walls' scattering added to the modes' widths. The values by axis within one grain include tunnelling.", "Tunnelling isn't calculated again for the mean values without four-phonon scattering and with one isotope of each element, but is held at 0.32 W/(m K).", "By the fitted force constants, the lowest optical mode at Γ is 60 cm⁻¹, with 52% of its kinetic energy on O (25% on O5 and 12% on O4), 35% on Zn and 12% on Si; and the lowest mode of the waves that double the cell, at q = (1/2, 0, 0), is 42 cm⁻¹, moving the atoms mostly along b, with 38% of its kinetic energy on Zn, 37% on O and 15% on Si. A mode can be low because its atoms are heavy, so these shares needn't show which atom is held most loosely.", "A separate calculation of its harmonic spectrum, by frozen waves, found no imaginary mode at its own wavevectors."]}, "run_times": {"this_property": ["Drawing of randomly displaced supercells: 3 s on 4 vCPUs (AMD EPYC).", "r²SCAN single point, 68 runs: from 7 s (120 atoms, 2 k-points) to 33 s (150 atoms, 2×2×2 k-mesh) on 16 vCPUs (AMD EPYC), summing to 15 min.", "r²SCAN single point, 6 runs (90 atoms, 2 k-points): 15 to 16 s each on 4 vCPUs (AMD EPYC), summing to 91 s.", "r²SCAN DFPT permittivity and Born charges with their ground state (30 atoms, 30 k-points, further k-points of its own for the field's response): 20 s on 16 vCPUs (AMD EPYC).", "phono3py and our own script, phonon Boltzmann transport with three-phonon scattering and randomly sampled four-phonon processes, after a fit of force constants to given forces (30 atoms, 210 three-phonon q-points): 45 min on 16 vCPUs (AMD EPYC).", "Together these used 16 vCPU-hours."]}}